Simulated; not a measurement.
{"material": "amorphous As₃₈Se₆₂", "family": "selector and phase-change alloys", "design": {"base": "Se", "second": "As", "second_percent": 38, "third": null, "third_percent": 0, "fourth": null, "fourth_percent": 0}, "nominal_atomic_percent": {"As": 38.0, "Se": 62.0}, "method": "One cell of this glass, which learned potentials quenched from the melt and DFT then relaxed. One cell's values scatter about the glass's. The melts were cooled under a load, which was chosen to bring six trial glasses near their measured densities. So fast a quench leaves more disorder than a real glass has, and the composition may really crystallise or unmix. VASP then calculated the cells in r²SCAN+rVV10 at one k-point, without spin. A learned potential proposes how the ions follow a strain or a field, and directions in which it slides are pinned. That can leave one cell's modulus a fifth too high. The moduli are Voigt's averages, an upper bound. Neighbours are counted within 0.4 Å of the sum of their covalent radii but not across four-membered rings, and their means are over the atoms. The mean bond length averages each kind of bond's median. The formation energy is from the elements' crystals and molecules, with no correction. The electrons' responses are plain r²SCAN's. The spectrum is of independent electrons on a finer mesh, with the empty bands raised by HSE06's shift. Tauc's line is fitted where α is 100,000 to 400,000 per cm. The index is at 1550 nm, from that spectrum alone. The index leaves out the defects' absorption, below the Tauc gap or under 0.25 eV in r²SCAN. A nearly gapless cell's index can be a fifth from the others'.", "check_against_measurements": {"summary": "Against measurements on chalcogenide films and glasses, this method's mean error, and its root-mean-square error in a change, were: density 3% low and 4% (32 cases, and 1 with no value); Young's modulus 14% low and 20% (32 cases); index 7% high and 11% (18 cases); dielectric constant κ 4% high and 24% (8 cases, and 2 with no value); Tauc gap 22% low and 29% (27 cases). Over amorphous materials of all sorts, they were 1% high and 2% for 50 bond lengths, and 1% high and 13% for 53 coordination numbers. Between like materials the Tauc gap did no better than predicting no change. There were too few cases to judge dielectric constant κ. No formation energy or thermal conductivity was compared.", "properties": {"density": {"bar": "met", "least_change_taken_as_resolved": "10%"}, "Young's modulus": {"bar": "missed, with an error in a change of 20%, against a bar of 13% and 44% for predicting no change", "least_change_taken_as_resolved": "22%"}, "refractive index": {"bar": "missed, with an error in a change of 11%, against a bar of 3.5% and 22% for predicting no change", "least_change_taken_as_resolved": "13%"}, "mean bond length": {"bar": "missed, with an error in a change of 2.7% among films, against a bar of 2% and 22% for predicting no change", "least_change_taken_as_resolved": "4%"}, "mean coordination number": {"bar": "missed, with an error in a change of 13% (15% among films), against a bar of 10% and 69% for predicting no change", "least_change_taken_as_resolved": "17%"}}, "failed": {"Tauc gap, between like materials": "an error in a change of 29%, against a bar of 9% and 24% for predicting no change"}}, "atoms_in_the_cell": {"As": 38, "Se": 62}, "density_g_per_cm3": 4.416, "youngs_modulus_gpa": 12.693, "mean_coordination": 2.38, "mean_bond_length_angstrom": 2.423, "formation_energy_ev_per_atom": -0.034, "bulk_modulus_gpa": 11.909, "shear_modulus_gpa": 4.799, "failures": [], "structure_from_the_learned_potential": {"cubic_cell_side_angstrom": 14.272, "positions_angstrom": {"As": [[12.218, 8.138, 13.231], [9.485, 3.703, 8.017], [5.147, 11.741, 0.651], [13.736, 6.481, 7.223], [0.747, 13.466, 4.075], [10.648, 10.109, 1.952], [9.043, 6.096, 12.997], [11.73, 11.928, 12.048], [5.88, 7.009, 12.839], [2.628, 11.004, 9.946], [2.801, 5.839, 6.748], [13.047, 2.147, 9.039], [0.412, 6.412, 3.767], [1.948, 13.9, 8.69], [4.809, 3.806, 1.785], [4.324, 11.732, 5.226], [8.744, 13.474, 13.61], [3.268, 5.836, 14.066], [7.465, 10.584, 3.881], [11.489, 7.695, 9.842], [4.601, 8.506, 4.15], [10.376, 4.678, 2.131], [3.763, 0.553, 0.003], [0.701, 3.955, 12.609], [12.409, 9.202, 4.579], [9.688, 12.178, 5.524], [10.543, 0.117, 2.949], [12.192, 1.498, 12.187], [10.959, 11.095, 8.806], [3.137, 2.684, 9.913], [13.508, 2.03, 1.95], [2.577, 9.138, 0.28], [3.601, 6.125, 10.178], [4.45, 13.831, 8.44], [0.382, 1.358, 5.328], [6.157, 4.139, 4.848], [7.873, 14.205, 10.532], [8.331, 6.527, 6.763]], "Se": [[9.235, 0.188, 4.959], [6.963, 4.832, 12.869], [12.458, 9.303, 8.31], [0.341, 1.59, 12.621], [12.437, 4.672, 13.473], [11.823, 5.729, 8.479], [4.482, 9.999, 13.356], [11.911, 1.918, 3.748], [6.336, 8.981, 2.514], [11.881, 3.448, 10.787], [6.049, 6.339, 5.798], [14.01, 11.34, 12.597], [1.611, 11.679, 7.834], [2.928, 7.592, 8.384], [3.095, 14.132, 3.86], [13.614, 9.785, 0.036], [3.049, 10.401, 3.674], [0.874, 2.837, 3.501], [2.071, 7.552, 12.792], [12.668, 5.073, 1.535], [0.879, 4.557, 7.519], [7.982, 5.636, 8.906], [4.841, 1.037, 10.315], [1.727, 7.588, 5.418], [6.934, 4.593, 2.587], [7.893, 1.875, 7.824], [4.884, 11.715, 9.451], [7.954, 12.034, 7.217], [14.194, 13.936, 1.909], [12.688, 5.985, 5.111], [3.86, 4.109, 3.999], [4.615, 4.323, 8.897], [13.988, 8.527, 2.865], [1.835, 13.025, 10.962], [3.24, 7.284, 1.751], [10.211, 2.898, 0.486], [11.688, 2.209, 7.176], [3.281, 3.355, 12.188], [8.85, 1.385, 1.739], [5.394, 1.48, 1.556], [8.567, 12.118, 11.533], [9.296, 4.534, 5.759], [12.378, 0.065, 10.217], [10.683, 9.737, 12.267], [5.457, 9.67, 6.081], [9.332, 6.581, 1.051], [10.249, 8.5, 3.749], [6.114, 12.584, 3.838], [11.136, 13.002, 14.122], [8.689, 11.514, 1.988], [3.003, 12.796, 1.199], [12.168, 11.338, 3.401], [2.724, 1.059, 5.944], [13.446, 7.53, 11.247], [9.541, 0.527, 8.88], [5.378, 13.422, 13.156], [7.938, 8.261, 12.82], [11.675, 12.408, 6.93], [5.501, 7.521, 10.532], [1.493, 4.387, 0.582], [8.936, 10.048, 7.943], [8.737, 1.258, 12.343]]}}, "structure_relaxed_by_dft": {"cubic_cell_side_angstrom": 14.28, "positions_angstrom": {"As": [[12.749, 9.011, 13.033], [9.564, 4.212, 8.348], [4.446, 11.373, 0.936], [14.226, 6.675, 7.488], [0.66, 13.663, 4.282], [10.812, 9.897, 1.919], [9.153, 6.846, 13.542], [10.949, 12.287, 11.91], [5.897, 6.829, 12.915], [2.983, 10.24, 10.016], [3.133, 5.654, 6.475], [13.055, 2.688, 8.943], [0.413, 6.466, 3.853], [2.27, 13.213, 8.916], [4.191, 3.037, 2.557], [4.451, 11.571, 5.03], [8.352, 13.659, 13.984], [3.159, 5.381, 13.966], [7.479, 10.338, 3.593], [11.683, 7.686, 10.041], [4.61, 8.314, 3.918], [10.581, 5.067, 2.229], [3.347, 0.314, 14.234], [0.028, 3.722, 12.772], [12.729, 9.628, 4.57], [9.51, 12.345, 5.352], [10.51, 0.635, 3.041], [12.124, 0.96, 11.674], [10.747, 10.971, 8.654], [3.653, 2.401, 9.685], [13.642, 2.542, 2.52], [1.879, 8.54, 0.013], [3.898, 5.926, 9.929], [4.814, 13.155, 8.61], [0.51, 1.379, 5.81], [7.054, 4.427, 3.819], [7.672, 14.028, 10.67], [8.512, 6.66, 6.3]], "Se": [[9.073, 0.398, 4.947], [7.689, 5.177, 12.638], [11.493, 8.789, 7.915], [13.602, 1.54, 13.498], [12.282, 5.15, 13.23], [12.504, 5.713, 8.944], [3.7, 9.815, 13.385], [11.833, 2.34, 4.114], [6.227, 8.831, 2.208], [11.65, 3.205, 10.827], [6.304, 6.182, 5.356], [13.356, 12.238, 11.686], [1.988, 11.043, 7.93], [3.864, 7.384, 8.013], [3.033, 14.157, 3.972], [13.904, 11.031, 13.622], [3.041, 10.272, 3.552], [0.972, 3.113, 4.186], [1.832, 6.827, 12.534], [12.473, 6.109, 1.09], [1.313, 4.68, 7.758], [8.122, 6.166, 8.635], [5.21, 0.312, 10.563], [1.929, 7.501, 5.439], [5.737, 4.795, 1.838], [7.995, 2.35, 8.783], [5.279, 11.001, 9.481], [7.766, 12.309, 7.034], [14.102, 0.167, 2.2], [12.901, 6.209, 5.523], [5.51, 2.692, 4.56], [5.138, 4.106, 8.829], [14.13, 8.597, 2.866], [2.281, 12.231, 11.131], [3.0, 7.006, 1.531], [10.357, 3.292, 0.574], [11.36, 1.897, 7.339], [2.993, 3.037, 11.739], [8.842, 1.981, 1.845], [5.153, 1.31, 1.173], [7.787, 12.104, 12.152], [9.533, 4.483, 5.945], [13.735, 0.58, 9.902], [10.608, 9.91, 12.361], [5.545, 9.501, 5.813], [8.812, 6.622, 1.678], [10.561, 8.666, 3.999], [6.171, 12.382, 3.475], [10.779, 13.171, 14.133], [8.779, 11.178, 1.718], [2.497, 12.77, 1.414], [12.305, 11.475, 3.066], [2.816, 0.842, 6.26], [13.725, 8.698, 10.829], [9.797, 0.745, 8.627], [5.032, 13.042, 13.453], [7.515, 8.591, 13.2], [11.469, 12.39, 6.862], [5.59, 7.478, 10.645], [1.345, 3.932, 0.496], [8.582, 10.276, 7.816], [8.321, 1.252, 12.401]]}}, "run_times": ["melt and quench on a learned NEP in LAMMPS, and an anneal on PET-MAD-S 1.6, 6 runs (100 atoms): 657 to 1,009 s each on 4 vCPUs (AMD EPYC, Intel Xeon).", "r²SCAN+rVV10 relaxation in VASP, 6 runs (100 atoms): 292 to 2,862 s each on 16 vCPUs (AMD EPYC, Intel Xeon).", "r²SCAN response to a field in VASP, 3 runs (100 atoms): 1,009 to 1,067 s each on 16 vCPUs (Intel Xeon).", "r²SCAN+rVV10 force constants in VASP, 3 runs (100 atoms): 443 to 638 s each on 16 vCPUs (AMD EPYC, Intel Xeon).", "r²SCAN+rVV10 elastic constants in VASP, 6 runs (100 atoms): 639 to 935 s each on 16 vCPUs (AMD EPYC, Intel Xeon).", "HSE06 levels in VASP, 4 runs (100 atoms): 150 to 204 s each on 16 vCPUs (Intel Xeon).", "r²SCAN optical spectrum in VASP, 4 runs (100 atoms): 371 to 1,327 s each on 16 vCPUs (AMD EPYC, Intel Xeon).", "r²SCAN response to a field in VASP, with no result: 55 s on 16 vCPUs (Intel Xeon)."]}